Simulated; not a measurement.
{"formula": "CoRuSb6", "space_group": "C2/m", "property": "orbital make-up of the electronic states", "method": {"name": "r²SCAN, with Löwdin's projections of the states", "program": "our DFT code", "known_error": "In our tests on 61 crystals, our DFT code and VASP agreed within 0.05 eV on a centre and 1 point on a share nine times in ten, but another choice of orbitals often changes a share by 10 to 60% of itself, and typically moves a centre by 0.1 eV, or by 0.3 for an early metal's d and 0.7 for a metal's p."}, "notes": ["Our DFT code projects the states on free atoms' orbitals, made orthogonal by Löwdin's method, and our own script averages over energy, so counts and shares are approximate.", "A shell's centre is the mean energy of the middle 80% of its filled states, over all its element's atoms, and its marks are the means around their 10% and 90% points. Its count includes its share of the bonds, so a formally empty shell has one too.", "Energies are from the Fermi level, and states are counted down to −12 eV, or −17 for Sb 5s and Sb 5p. A shell may have gaps between its marks, so its centre is a mean and needn't be a level. Weight in a distant band can pull a mark far out, and the centre too.", "Densities of states are of both spins, and are converged to about 5%, except beside narrow peaks and in dips. Those at the Fermi level are averaged over about 0.1 eV, so beside a steep edge they take in its tail.", "The rest of the states lies in shells that aren't named, such as most elements' outer s, or in no orbital, as between the atoms. Most metals' empty p shells aren't projected on, so their neighbours' counts and shares take in part of that weight.", "These states are calculated without spin–orbit coupling, which would split Sb 5p.", "The remaining notes are on the crystal's structure and ground state.", "r²SCAN puts the magnetic metals Cr, Fe and Co too low in energy beside many of their compounds, so one that has been made can seem unstable, most of all where that element is among its competing phases."], "structure": {"cell": {"a": 12.966, "b": 9.181, "c": 9.189, "beta": 134.76}, "sites": [["Co", "4e", 0.25, 0.25, 0], ["Ru", "4f", 0.25, 0.25, 0.5], ["Sb", "4i", 0.1584, 0, 0.3136], ["Sb", "4i", 0.1686, 0, 0.0084], ["Sb", "8j", 0.0054, 0.3426, 0.843], ["Sb", "8j", 0.1571, 0.1635, 0.6625]], "relaxed_in": "r²SCAN", "starting_structure": "a calculated one from the Alexandria database"}, "values": {"filled_shells": {"Co 3d": {"electrons_per_atom": 8.1, "centre_eV": -1.33, "lower_mark_eV": -2.9, "upper_mark_eV": -0.5}, "Ru 4d": {"electrons_per_atom": 7.7, "centre_eV": -1.8, "lower_mark_eV": -4.4, "upper_mark_eV": -0.4}, "Sb 5s": {"electrons_per_atom": 1.7, "centre_eV": -8.96, "lower_mark_eV": -11.2, "upper_mark_eV": -4.7}, "Sb 5p": {"electrons_per_atom": 3.2, "centre_eV": -2.72, "lower_mark_eV": -6.8, "upper_mark_eV": -0.5}}, "states_at_the_fermi_level_per_eV_per_atom": 0.64, "mean_states_per_eV_per_atom_in_ranges_from_the_fermi_level": {"−1.5 to 0 eV": 1.25, "−0.3 to 0 eV": 0.9, "0 to 0.3 eV": 0.4, "0 to 1.5 eV": 0.18}, "shares_at_the_fermi_level_percent": {"Sb 5p": 63, "Ru 4d": 20, "Co 3d": 11, "Sb 5s": 2, "the rest": 4}, "states_at_the_fermi_level_per_eV_per_atom_of_its_element": {"Co 3d": 0.56, "Ru 4d": 1.01, "Sb 5s": 0.019, "Sb 5p": 0.54}}, "ground_state": {"method": "r²SCAN", "program": "our DFT code", "energy_above_hull_meV_per_atom": 39, "magnetic_order": "none"}, "notes_on_the_results": {"notes": ["Within 1.5 eV of the Fermi level the density of states, per eV and atom and averaged over about 0.1 eV, is highest (1.90) at −1.10 eV. It stays above half of that from −1.63 to −0.18 eV, which reaches beyond those 1.5 eV. Unaveraged, it is under 0.002, as in a gap or a very light band, from about +0.69 to +1.04 eV."]}, "run_times": {"this_property": ["Our DFT code, r²SCAN single point with density of states (16 atoms, 6×6×6 k-mesh, 10×10×10 k-mesh for the density of states): 2.1 min on 16 vCPUs (Intel Xeon)."]}}